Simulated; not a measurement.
{"material": "amorphous Ti₉₁Al₉ oxide", "nominal_atomic_percent": {"Al": 3.05, "O": 66.16, "Ti": 30.8}, "how_its_cells_were_made": "The learned potential PET-MAD-S 1.6 cooled 6 melts of about 100 atoms (starting temperature 2800 to 3200 K) at 61 to 71 K/ps, with its pressure corrected to DFT's, to 45% of their starting temperature, and then to 300 K in a few ps. VASP, in r²SCAN+rVV10 without spin, then relaxed each glass's atoms and volume at 0 K. Springs kept the hot anions from pairing. So fast a quench leaves more disorder than a real glass has, and the composition may really crystallise or unmix.", "cell": "Number 4 of 6. One cell's values scatter about the glass's.", "atoms_in_the_cell": {"Al": 2, "O": 65, "Ti": 31}, "structure": {"method": "A learned potential's quench, last relaxed in r²SCAN+rVV10 by our DFT code.", "cubic_cell_side_angstrom": 10.172, "positions_angstrom": {"Al": [[8.99, 8.71, 8.75], [1.92, 4.12, 3.81]], "O": [[0.43, 8.86, 7.95], [0.67, 5.75, 0.8], [9.05, 2.58, 5.16], [10.03, 7.88, 2.87], [5.08, 8.94, 5.55], [1.81, 0.86, 8.68], [5.75, 4.18, 1.56], [6.05, 10.12, 7.7], [3.6, 7.5, 4.29], [3.33, 8.79, 7.64], [3.34, 5.47, 8.03], [8.72, 10.06, 4.83], [1.71, 3.32, 2.16], [7.94, 5.51, 6.65], [1.48, 2.66, 4.74], [2.7, 0.23, 2.69], [0.04, 4.58, 6.38], [5.35, 7.37, 7.78], [1.37, 9.11, 4.77], [4.46, 8.42, 1.9], [9.14, 8.09, 0.38], [6.43, 1.25, 5.63], [3.82, 9.6, 9.94], [7.22, 8.11, 2.05], [3.77, 5.65, 0.59], [2.08, 7.26, 2.43], [9.41, 4.06, 9.34], [7.18, 2.27, 3.18], [2.91, 1.63, 0.63], [8.32, 9.07, 7.08], [5.41, 6.39, 3.1], [4.44, 3.2, 9.79], [2.15, 6.89, 6.06], [8.14, 5.5, 1.32], [6.52, 8.33, 9.85], [1.07, 9.55, 0.64], [6.59, 5.42, 9.29], [7.96, 5.17, 3.91], [9.36, 3.4, 2.52], [4.1, 1.75, 7.68], [3.38, 4.83, 2.91], [7.7, 2.96, 0.68], [8.57, 6.89, 8.7], [5.73, 3.91, 7.21], [4.42, 2.17, 2.38], [6.89, 2.29, 8.73], [5.93, 0.58, 0.73], [2.07, 7.55, 9.94], [3.03, 4.57, 5.27], [8.4, 0.1, 2.32], [0.74, 5.47, 4.07], [7.09, 8.22, 4.59], [0.84, 0.73, 6.11], [5.48, 10.15, 3.24], [5.18, 6.13, 5.83], [9.38, 1.98, 7.74], [1.81, 3.24, 7.44], [9.73, 7.43, 5.34], [0.45, 1.02, 3.12], [0.07, 2.02, 0.44], [0.9, 5.91, 8.24], [2.04, 3.86, 9.99], [5.52, 3.6, 4.43], [8.44, 0.12, 9.57], [3.72, 1.3, 4.84]], "Ti": [[9.22, 5.63, 5.05], [7.46, 4.02, 2.45], [7.64, 6.8, 0.28], [2.07, 5.08, 6.8], [3.97, 7.6, 6.3], [2.29, 5.73, 9.57], [1.99, 0.85, 4.44], [9.37, 5.32, 8.07], [0.23, 3.9, 1.02], [5.79, 2.01, 7.27], [1.5, 7.35, 4.25], [7.34, 9.72, 0.87], [6.23, 5.6, 7.36], [5.37, 8.31, 3.7], [0.3, 2.51, 6.37], [0.67, 7.64, 1.15], [3.83, 6.7, 2.07], [8.47, 8.72, 3.34], [2.1, 9.28, 8.96], [1.3, 0.98, 1.46], [6.22, 3.71, 9.99], [10.07, 9.25, 6.11], [5.14, 8.96, 8.74], [8.7, 2.03, 9.39], [5.28, 1.74, 3.98], [6.92, 9.62, 5.97], [4.22, 0.25, 1.53], [2.8, 2.36, 8.82], [4.66, 5.09, 4.38], [8.9, 1.72, 3.62], [3.59, 3.52, 1.3]]}}, "density": {"method": "The volume that VASP's r²SCAN+rVV10 gave after the learned potential's quench.", "known_error": "It was 4% from the measured density (root mean square) in 45 oxide glasses and dense films.", "g_per_cm3": 4.07}, "thermal_conductivity": {"method": "Calculated by the harmonic theory of Allen and Feldman, in r²SCAN+rVV10 without spin, by our plane-wave PAW DFT code. That relaxed the cell's atoms again at its volume, to 0.003 eV/Å, and found its force constants by perturbation theory, at 500 eV and Γ. They were interpolated to 4×4×4 wavevectors, with the long-ranged forces of the Born charges. A mode's diffusivity sums its couplings to the others by the heat flux, and we gave that sum's delta function a Gaussian's standard deviation of 1.3 meV, which is four spacings of the lower half of the modes. The modes have Bose–Einstein statistics, and the structure is frozen at every temperature. Anharmonicity, the long free paths of sound waves, any electrons' heat and a film's interfaces are left out.", "known_error": "It usually reads low, and it failed its check on films. For about 55 bulk oxide glasses at room temperature, it gave a median 0.8 of the measured value, and 0.65 to 1.1 for eight in ten. About a quarter of those were measured as diffusivities, which we multiplied by our own heat capacities. For 19 oxide and nitride films the median was 0.8 too, but that range was 0.5 to 1.6, and it predicted the changes between one laboratory's films no better than assuming none. In–Zn and In–Ga–Zn oxides read 0.45 to 0.75, and no oxide of Hf or Zr could be checked. Other temperatures are nearly unchecked, and the cold values can be much lower still, as Si₃N₄'s was at 100 K.", "at_300_k_w_per_m_k": 1.31, "along_x_y_and_z_at_300_k_w_per_m_k": [1.25, 1.25, 1.42], "by_temperature_w_per_m_k": {"100 K": 0.548, "150 K": 0.834, "200 K": 1.05, "250 K": 1.2, "300 K": 1.31, "400 K": 1.44, "500 K": 1.52, "600 K": 1.56}}, "dielectric_response": {"method": "Perturbation theory in r²SCAN+rVV10 by our DFT code, on a shifted 2×2×2 mesh, with the ions' part from the harmonic modes at Γ. One soft mode can dominate that part in a cell.", "known_error": "These weren't themselves checked against measurements. In 356 oxide cells both constants were a median 2% above those of a method in VASP, whose static constant erred by about 25% against measured oxides. That one was 1.6 to 1.8 times too high for five of nine films with much La or Zr, and only 0.4 to 0.6 of the four highest measured constants, those of Nb₂O₅, SrTa₂O₆, LaLuO₃ and a bismuth borate.", "electronic_dielectric_constant": 5.84, "static_dielectric_constant": 32.7, "mean_born_charges_e": {"Al": 3.37, "O": -2.68, "Ti": 5.41}}, "run_times": ["r²SCAN+rVV10 relaxation, perturbation theory with a field and Allen–Feldman sums in our DFT code (98 atoms): 417 s on 16 vCPUs (AMD EPYC)."]}